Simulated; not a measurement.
{"formula": "Nb3NiN", "space_group": "Cmcm", "property": "magnetic ground state among collinear orders", "method": {"name": "r²SCAN", "program": "dft", "known_error": "On metals of V to Ni other than oxides and halides in our tests, it told rightly whether a magnet has a net moment or is an antiferromagnet in 82 of 96, made strong magnets' net moments 14% too large on average, and gave moments to 13 of 22 that have no magnetic order. Its competing phases and elements may have used any of our builds. Put on one zero, their energies agreed within 0.13 meV per atom in nine of ten, but about one magnetic run in fifty ended in another state."}, "notes": ["The moments are spins alone, and a site's is that within a sphere whose radius is about 0.4 of its atom's shortest bond.", "A label such as Nb2 counts that element's sites, in the structure's order.", "Moments that are too large can reverse the polarisation's sign, as they do in iron.", "In our tests r²SCAN made most magnetic metals' net moments too large, a few by over half. A weak moment can be several times too large, and even a large one may not be real."], "caution": "Some of these results are doubtful; see the notes after them.", "values": {"magnetic_order": "ferromagnetic", "kind_of_order_is_decided_in_this_method": false, "net_moment_μB_per_formula_unit": 0.33, "magnetisation_T": 0.056, "site_moments_μB": {"Nb2": 0.04, "Ni": 0.12}, "spin_polarisation_at_fermi_level_percent": -1, "list_of_orders": [{"order": "parallel spins", "energy_meV_per_magnetic_atom": 0}, {"order": "no moments", "energy_meV_per_magnetic_atom": 1.0}]}, "structure": {"cell": {"a": 3.212, "b": 10.383, "c": 8.296}, "sites": [["Nb", "4c", 0, 0.0576, 0.25], ["Nb", "8f", 0, 0.3653, 0.0542], ["Ni", "4c", 0, 0.7475, 0.25], ["N", "4a", 0, 0, 0]], "relaxed_in": "r²SCAN", "starting_structure": "a calculated one from the Alexandria database"}, "ground_state": {"method": "r²SCAN", "program": "dft", "energy_above_hull_meV_per_atom": 93}, "notes_on_the_results": {"notes": ["By their coarse meshes of k-points, the list's energies can be several meV off.", "The polarisation is averaged over about 0.1 eV, and is negative since it favours the minority spin.", "The magnetic order is undecided, since the lowest states are too close to rank with confidence. One of them has no moments, and the values are for another. DFT often gives a metal weak moments that the real one lacks, so this one's may not be real.", "This is the lowest state found from nine collinear starts. The list's distances and energies, per Ni, are from rougher runs with fewer k-points, on the structure relaxed from parallel spins. With the two compared states relaxed and with the full k-points, the best other state lies 0.4 meV per Ni higher."]}}